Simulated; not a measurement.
{"formula": "TiB2", "space_group": "P6/mmm", "property": "the elastic constants, and the bulk, shear and Young's moduli, in a hybrid", "method": {"name": "small strains in a hybrid, starting from the crystal as relaxed in PBE0", "program": "dft", "run_in": "PBE0", "as_run": ["The DFT code strained the relaxed crystal in PBE0. Its stresses are corrected for a coarse k-mesh by runs of r²SCAN. r²SCAN has next to no gap there, so that correction is rough. With unscreened exchange a metal's shear constants may be further off."], "in_general": "The crystal is strained slightly along each independent direction, in the hybrid that relaxed it and its own magnetic order. Each cell's atoms are relaxed on a coarse k-mesh, and r²SCAN's change of stress on a fine one corrects for that, except in a magnetic or correlated insulator, or where a strain nearly closes r²SCAN's gap. The moduli are Hill's means at 0 K. The DFT code relaxes the crystal and each strained cell's atoms, and gives the stresses. Our own scripts combine them and fit the constants."}, "caution": "Some of these results are doubtful; see the notes after them.", "values": {"bulk_modulus_in_GPa": 276, "shear_modulus_in_GPa": 280, "Young's_modulus_in_GPa": 627}, "structure": {"cell": {"a": 3.012, "c": 3.2}, "sites": [["Ti", "1a", 0, 0, 0], ["B", "2d", "1/3", "2/3", 0.5]], "relaxed_in": "PBE0", "starting_structure": "a measured one from the Crystallography Open Database"}, "notes_on_the_results": {"notes": ["The DFT code strained the relaxed crystal in PBE0. Its stresses are corrected for a coarse k-mesh by runs of r²SCAN. r²SCAN has next to no gap there, so that correction is rough. With unscreened exchange a metal's shear constants may be further off.", "Elastic constants in GPa (atoms relaxed under strains of about 2%, x along a and y in the plane of a and b): C₁₁ = 704, C₁₂ = 79.5, C₁₃ = 110, C₃₃ = 500, C₄₄ = 283.", "A polycrystal, by Hill's mean: bulk modulus 276 GPa, shear modulus 280 GPa, Young's modulus 627 GPa, Poisson's ratio 0.12.", "With 1,331 k-points on the coarse mesh in place of 1,000, the bulk and shear moduli are 276 and 278 GPa, and single strains' stiffnesses move by up to 2%.", "Held at the hybrid's lattice and not its own, and with its atoms relaxed, r²SCAN gives a bulk modulus of 276 GPa and a shear modulus of 277 GPa."], "on_the_method": {"caveats": ["With 1,331 k-points on the coarse mesh in place of 1,000, the bulk and shear moduli are 276 and 278 GPa, and single strains' stiffnesses move by up to 2%."]}}, "run_times": {"this_calculation": ["r²SCAN relaxation in a fixed cell for the elastic constants, 5 runs (3 atoms, 13,248 k-points): from 3 s (1 step) to 39 s (3 steps) on 16 vCPUs, summing to 64 s.", "PBE0 relaxation in a fixed cell for the elastic constants, 4 runs (3 atoms, 10×10×10 k-mesh): from 12 s (1 step) to 1.8 min (3 steps) on 16 vCPUs, summing to 3.4 min.", "r²SCAN single point for the elastic constants, 10 runs (3 atoms): from 2 s (10×10×10 k-mesh) to 6 s (11×11×11 k-mesh) on 4 vCPUs (Intel Xeon), summing to 39 s.", "r²SCAN single point for the elastic constants, 2 runs (3 atoms, 13,248 k-points): 6 to 7 s each on 16 vCPUs (AMD EPYC).", "PBE0 single point for the elastic constants, 4 runs (3 atoms, 11×11×11 k-mesh): 16 to 75 s each on 16 vCPUs, summing to 2.6 min.", "Together these used 2.0 vCPU-hours."]}}